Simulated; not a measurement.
{"formula": "V5W2Cr", "space_group": "I4/mmm", "property": "electric field gradients and quadrupole couplings", "method": {"name": "r²SCAN", "program": "dft", "known_error": "In our tests on 74 crystals, none a known magnet or with a U, 83 quadrupole couplings lay typically 10% from the measured ones, but small ones can be far off, and in four salts with nearly degenerate d orbitals Fe's Mössbauer splittings were mostly 1.6 to 3 times too large."}, "notes": ["The gradients are for atoms at rest. Vzz is the tensor's principal value of largest size. A coupling is the size of eQVzz/h, for the isotope's tabulated quadrupole moment Q (Stone, IAEA, INDC(NDS)-0833, 2021). A site's number counts its element's sites in the structure's order.", "Spin–orbit coupling is left out, which can move the gradients at and beside W. In our tests it moved some heavy elements' by next to nothing, and Bi's in Bi₂Se₃ by over half.", "We haven't compared a gradient at W with measurement, so the known error doesn't cover it.", "The gradients are those of the magnetic state, whose order, uneven filling of the orbitals or slight distortion can give a site a gradient or an asymmetry that the structure's symmetry forbids. Where it makes a site's atoms differ, the largest is given. An NQR line leaves out the hyperfine field of that order, which would split it.", "The remaining notes are on the crystal's structure and ground state.", "r²SCAN puts the magnetic metals Cr, Fe and Co too low in energy beside many of their compounds, so one that has been made can seem unstable, most of all where that element is among its competing phases.", "r²SCAN can give a metal moments that are too large, or that the real one lacks, and can choose the wrong order."], "caution": "Some of these results are doubtful; see the notes after them.", "structure": {"cell": {"a": 6.03, "c": 6.046}, "sites": [["V", "2a", 0, 0, 0], ["V", "8f", 0.25, 0.25, 0.25], ["W", "4c", 0, 0.5, 0], ["Cr", "2b", 0, 0, 0.5]], "relaxed_in": "r²SCAN", "starting_structure": "a calculated one from the Alexandria database"}, "values": {"sites": {"V1": {"Vzz_1e21_V_per_m2": 1.16, "asymmetry": 0.0, "Vzz_axis": "along c", "isotope": "51V", "quadrupole_coupling_size_MHz": 1.46, "highest_NQR_line_MHz": 0.314}, "V2": {"Vzz_1e21_V_per_m2": -1.68, "asymmetry": 0.77, "Vzz_axis": "at right angles to c", "isotope": "51V", "quadrupole_coupling_size_MHz": 2.11, "highest_NQR_line_MHz": 0.424}, "W": {"Vzz_1e21_V_per_m2": -4.52, "asymmetry": 0.92}, "Cr": {"Vzz_1e21_V_per_m2": 0.45, "asymmetry": 0.0, "isotope": "53Cr", "quadrupole_coupling_size_MHz": 1.63, "highest_NQR_line_MHz": 0.814}}}, "ground_state": {"method": "r²SCAN", "program": "dft", "energy_above_hull_meV_per_atom": 44, "magnetic_order": "antiferromagnetic", "kind_of_order_is_decided_in_this_method": false}, "notes_on_the_results": {"notes": ["At V1, a coarser mesh of k-points changes the gradient by 5%.", "By Löwdin's projections, V1's d orbitals hold 3.98 electrons, and dxy + dx²−y² − (dxz + dyz)/2 − dz² is +0.02, with z along the axis of Vzz; V2's d orbitals hold 3.98 electrons, and dxy + dx²−y² − (dxz + dyz)/2 − dz² is −0.06, with z along the axis of Vzz. These counts move charge from anions to cations, so they compare only between sites with like neighbours, and to about 0.03 electron. A positive imbalance makes Vzz more positive, but uneven p orbitals, which aren't counted, often outweigh it.", "At W and Cr, a coarser mesh of k-points may change the gradient by up to a quarter, or by 0.04 × 10²¹ V/m² where it is small.", "Where the asymmetry is near 1, Vzz's sign and axis say little.", "The remaining notes are on the crystal's structure and ground state.", "The magnetic order is undecided, since the lowest states are too close to rank with confidence."]}, "run_times": {"this_property": ["r²SCAN single point with electric field gradients, 2 runs (16 atoms, spin-polarised): 37 s (392 k-points) and 2.2 min (864 k-points) on 16 vCPUs.", "r²SCAN single point (16 atoms, 384 k-points, spin-polarised): 45 s on 16 vCPUs (AMD EPYC).", "Together these used 57 vCPU-minutes."]}}